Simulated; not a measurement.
{"formula": "BaIrIn3", "space_group": "I4mm", "property": "Mössbauer parameters", "of": {"nucleus": "193Ir"}, "method": {"name": "r²SCAN", "program": "dft", "known_error": "These runs use's own PAW data, which differ from the ground state's."}, "notes": ["Spin–orbit coupling is left out, which can move the gradients at and beside Ir and In. In our tests it moved some heavy elements' by next to nothing, and Bi's in Bi₂Se₃ by over half."], "values": {"sites": {"Ir": {"isomer_shift_mm_per_s": -0.11, "quadrupole_splitting_mm_per_s": 0.43, "Vzz_1e21_V_per_m2": 2.76, "asymmetry": 0, "Vzz_axis": "along c (towards a neighbouring In)"}}}, "structure": {"cell": {"a": 4.834, "c": 11.499}, "sites": [["Ba", "2a", 0, 0, 0], ["Ir", "2a", 0, 0, 0.3673], ["In", "2a", 0, 0, 0.5948], ["In", "4b", 0, 0.5, 0.263]], "relaxed_in": "r²SCAN", "starting_structure": "a calculated one from the Open Quantum Materials Database"}, "ground_state": {"method": "r²SCAN", "program": "dft", "energy_above_hull_meV_per_atom": 55, "magnetic_order": "none"}, "notes_on_the_results": {"notes": ["The parameters are for atoms at rest. Velocities are for the γ ray of 73 keV. The splitting has the sign of eQVzz, for the ground level's tabulated quadrupole moment Q of +751 mb (Stone, IAEA, INDC(NDS)-0833, 2021).", "At Ir, a coarser mesh of k-points changes the quadrupole splitting by 0.02 mm/s.", "By Löwdin's projections in the DFT code, Ir's d orbitals hold 8.25 electrons, and dxy + dx²−y² − (dxz + dyz)/2 − dz² is +0.04, with z along the axis of Vzz. These counts move charge from anions to cations, so they compare only between sites with like neighbours, and to about 0.03 electron. A positive imbalance makes Vzz more positive, but uneven p orbitals, which aren't counted, often outweigh it.", "The isomer shift is against Ir metal, from the density at the nucleus by a straight line that is fitted to the measured shifts of 7 sites. So few sites make the known error itself unsure, and five of them are complex ions, which we calculated in salts of our own choice.", "The remaining notes are on the crystal's structure and ground state.", "Another structure of this formula, one from Alexandria in space group Pnma, lies 32 meV per atom below the crystal."]}, "run_times": {"this_property": ["r²SCAN single point with electric field gradients (5 atoms, 3,087 k-points): 52 s on 4 vCPUs (Intel Xeon).", "r²SCAN single point with electric field gradients on a coarser k-mesh as a check (5 atoms, 1,600 k-points): 31 s on 4 vCPUs (Intel Xeon).", "r²SCAN single point (5 atoms, 600 k-points): 25 s on 4 vCPUs (Intel Xeon).", "Together these used 7.2 vCPU-minutes."]}}